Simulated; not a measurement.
{"formula": "YBi5", "space_group": "Cmmm", "property": "orbital make-up of the electronic states", "method": {"name": "r²SCAN+rVV10, with Löwdin's projections of the states", "program": "our DFT code", "known_error": "In our tests on 61 crystals, our DFT code and VASP agreed within 0.05 eV on a centre and 1 point on a share nine times in ten, but another choice of orbitals often changes a share by 10 to 60% of itself, and typically moves a centre by 0.1 eV, or by 0.3 for an early metal's d and 0.7 for a metal's p."}, "notes": ["Our DFT code projects the states on free atoms' orbitals, made orthogonal by Löwdin's method, and our own script averages over energy, so counts and shares are approximate.", "A shell's centre is the mean energy of the middle 80% of its filled states, over all its element's atoms, and its marks are the means around their 10% and 90% points. Its count includes its share of the bonds, so a formally empty shell has one too.", "Energies are from the Fermi level, and states are counted down to −17 eV. A shell may have gaps between its marks, so its centre is a mean and needn't be a level. Weight in a distant band can pull a mark far out, and the centre too.", "Densities of states are of both spins, and are converged to about 5%, except beside narrow peaks and in dips. Those at the Fermi level are averaged over about 0.1 eV, so beside a steep edge they take in its tail.", "The rest of the states lies in shells that aren't named, such as most elements' outer s, or in no orbital, as between the atoms. Most metals' empty p shells aren't projected on, so their neighbours' counts and shares take in part of that weight.", "The d shell of Y is wide enough to take in part of the neighbours' states, so its weight in the filled states and at the Fermi level can be too high.", "These states are calculated without spin–orbit coupling, which would split Bi 6p."], "structure": {"cell": {"a": 4.517, "b": 16.802, "c": 4.815}, "sites": [["Y", "2a", 0, 0, 0], ["Bi", "2c", 0.5, 0, 0.5], ["Bi", "4i", 0, 0.3471, 0], ["Bi", "4j", 0, 0.1586, 0.5]], "relaxed_in": "r²SCAN+rVV10", "starting_structure": "a calculated one from the Alexandria database"}, "values": {"filled_shells": {"Y 4d": {"electrons_per_atom": 2.2, "centre_eV": -2.65, "lower_mark_eV": null, "upper_mark_eV": -0.5}, "Bi 6s": {"electrons_per_atom": 1.9, "centre_eV": -11.03, "lower_mark_eV": -12.8, "upper_mark_eV": -6.1}, "Bi 6p": {"electrons_per_atom": 3.1, "centre_eV": -2.92, "lower_mark_eV": -6.6, "upper_mark_eV": -0.7}}, "states_at_the_fermi_level_per_eV_per_atom": 0.63, "mean_states_per_eV_per_atom_in_ranges_from_the_fermi_level": {"−1.5 to 0 eV": 0.53, "−0.3 to 0 eV": 0.53, "0 to 0.3 eV": 0.66, "0 to 1.5 eV": 0.62}, "shares_at_the_fermi_level_percent": {"Bi 6p": 76, "Y 4d": 16, "Bi 6s": 4, "the rest": 4}, "states_at_the_fermi_level_per_eV_per_atom_of_its_element": {"Y 4d": 0.6, "Bi 6s": 0.033, "Bi 6p": 0.58}}, "ground_state": {"method": "r²SCAN+rVV10", "program": "our DFT code", "energy_above_hull_meV_per_atom": 146, "magnetic_order": "none"}, "notes_on_the_results": {"notes": ["Part of Y 4d lies far down, among the s bands, which pull its lower mark down to −9.5 eV, so that isn't given as a value.", "Within 1.5 eV of the Fermi level the density of states, per eV and atom and averaged over about 0.1 eV, is highest (0.74) at −1.10 eV. Within 1.5 eV of the Fermi level it is lowest (0.40) at −0.35 eV."]}, "run_times": {"this_property": ["Our DFT code, r²SCAN+rVV10 single point with density of states (6 atoms, 8×8×8 k-mesh, 3,150-point k-mesh for the density of states): 25 s on 16 vCPUs (AMD EPYC)."]}}